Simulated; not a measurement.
{"material": "Immm Nb₃B₄(001) on Im-3m Cs(110)", "family": "joints between two conductors", "design": {"substrate": "Cs", "film": "Nb3B4", "fit": 1}, "method": "One abrupt interface between two stoichiometric slabs in vacuum, at 0 K, with the film strained to the substrate. Indices are on the axes of each space group's standard setting. Each crystal was relaxed beforehand in r²SCAN+rVV10 in VASP. The learned potential PET-MAD ranked its faces and endings, and with D3 chose the arrangement, and but for magnetic metals and some other magnets set the film's thinning and inner displacements and each slab's far face, which DFT holds as they are. r²SCAN+rVV10 in our DFT code (PAW, 480 eV, dipole correction) relaxed up to 6 Å on each side of the interface, and the same atoms of each slab alone, for up to three pairs of endings. The values are those of the pair with the highest work of separation less the cost of its two cuts, which is the potential's less what the bare slabs gain in DFT.", "check_against_measurements": {"summary": "The works were compared with published values for 30 pairs. The 6 pairs of solid elements, whose values rest on estimated surface energies, were 0.27 J/m² off (root mean square), but the 24 of a metal on a carbide, nitride or boride, mostly measured as liquid drops and then raised by 28% (the median by which the solid metals' calculated surface energies exceed their liquids' measured surface tensions), were 1.3 J/m² too high on average, and their differences hardly beat predicting none (1.15 against 1.26 J/m²). The work functions of 41 faces, nearly all of elements, were 0.31 eV off, and 0.11 eV too low on average. Works between other compounds, and the distance, are unchecked. About a fifth of the library was added after this comparison: most of its magnets, ordered alloys and semimetals, every crystal of over 24 atoms, and those with Pr, Nd or a noble gas.", "properties": {"work of separation": {"bar": "missed, with an error in a change of 1.18 J/m², against a bar of 0.45 and 1.44 for predicting no change", "least_change_taken_as_resolved": "1.45 J/m²"}, "contact potential": {"bar": "missed, with an error in a change of 0.41 eV, against a bar of 0.30 and 0.82 for predicting no change", "least_change_taken_as_resolved": "0.45 eV"}}}, "warnings": ["Nothing tests how far the two crystals would react in time, or whether this interface could be grown. Other faces, endings or oxygen contents can give very different values."], "substrate": {"formula": "Cs", "space_group": "Im-3m", "lattice_lengths_A": [6.161, 6.161, 6.161], "face": "(110)", "cells_in_the_ending": 1, "outer_planes_before_relaxing": "Cs, Cs at 4.4 Å", "bare_work_function_eV": 2.16}, "film": {"formula": "Nb3B4", "space_group": "Immm", "lattice_lengths_A": [3.141, 3.298, 14.069], "face": "(001)", "cells_in_the_ending": 1, "outer_planes_before_relaxing": "Nb, B at 0.7 Å, B at 1.7 Å, Nb at 2.6 Å", "on_the_relaxed_bare_face": "each element's outermost atom lies at a depth of 0.0 Å for Nb and 0.7 Å for B", "note": "The lattice lengths are the unstrained crystal's, and the bare levels the strained film's.", "bare_work_function_eV": 4.2}, "fit": "8 cells of Nb₃B₄(001) on 3 of Cs(110), with [100] along [001], in 80.5 Å² and 121 atoms; the film is strained by −0.9% and −1.9% in the plane and +0.8% along its normal", "values": {"work_of_separation_J_per_m2": 0.72, "shortest_distance_across_A": 3.52, "contact_potential_eV": 2.04}, "standard_errors": {}, "definitions": {"work_of_separation_J_per_m2": "The energy to part the interface into two relaxed slabs, with the film still strained.", "shortest_distance_across_A": "The shortest distance between an atom of the substrate and one of the film.", "contact_potential_eV": "The film's work function less the substrate's, on the bare faces that join."}, "search": ["the learned potential PET-MAD, with D3's dispersion, relaxed 32 placings, and has a work of separation of 0.55 J/m² for this one", "Nb₃B₄ ends, before relaxing and in one cell of its face, in Nb, B at 0.7 Å, B at 1.7 Å, Nb at 2.6 Å"], "other_endings": [], "bonding": "shortest distance across 3.52 Å (Nb–Cs, the film's atom first); contacts within 1.17 times their covalent radii and 0.7 Å of both atoms' shortest: Nb–Cs 6.2 per nm² at 3.52–4.16 Å", "structure": {"cell_A": [[3.557, 5.03, 0.0], [-12.449, 5.03, 0.0], [0.0, 0.0, 38.4]], "symbols": "Cs Cs Cs Cs Cs Cs Cs Cs Cs Nb B B Nb B B Nb Nb B B Nb B B Nb Nb B B Nb B B Nb Nb B B Nb B B Nb Nb B B Nb B B Nb Nb B B Nb B B Nb Nb B B Nb B B Nb Nb B B Nb B B Nb Nb B B Nb B B Nb Nb B B Nb B B Nb Nb B B Nb B B Nb Nb B B Nb B B Nb Nb B B Nb B B Nb Nb B B Nb B B Nb Nb B B Nb B B Nb Nb B B Nb B B Nb", "substrate_atoms": 9, "positions_from_the_learned_potential_A": [[-7.11, 5.03, 7.29], [-5.34, 7.55, 11.64], [-8.17, 5.73, 15.76], [-8.89, 10.06, 7.29], [1.78, 2.52, 11.64], [-0.58, 0.36, 15.7], [-1.78, 5.03, 7.29], [-3.56, 2.52, 11.64], [-2.61, 5.59, 15.87], [-1.7, 6.8, 31.11], [-1.25, 4.6, 30.39], [-0.36, 5.86, 29.45], [-2.59, 5.54, 28.54], [-2.14, 3.34, 27.63], [-3.92, 6.49, 26.68], [-3.48, 4.29, 25.94], [-1.25, 4.6, 24.09], [-1.7, 6.8, 23.35], [-2.59, 5.54, 22.39], [-6.59, 2.72, 21.49], [-2.59, 5.54, 20.57], [-3.48, 4.29, 19.63], [-3.92, 6.49, 18.93], [0.97, 4.92, 31.11], [1.41, 2.71, 30.39], [2.3, 3.97, 29.45], [0.08, 3.66, 28.54], [0.52, 1.46, 27.63], [-1.26, 4.6, 26.68], [-0.81, 2.4, 25.94], [1.41, 2.72, 24.09], [0.97, 4.92, 23.35], [0.08, 3.66, 22.39], [-0.36, 5.86, 21.49], [0.09, 3.65, 20.56], [-0.81, 2.4, 19.63], [-1.25, 4.6, 18.93], [-8.81, 8.06, 31.11], [-8.37, 5.86, 30.39], [-7.48, 7.12, 29.45], [-9.7, 6.8, 28.54], [-9.26, 4.6, 27.63], [1.41, 2.72, 26.68], [-10.59, 5.55, 25.94], [-8.37, 5.86, 24.09], [-8.81, 8.06, 23.35], [-9.7, 6.8, 22.4], [2.3, 3.97, 21.5], [-9.71, 6.81, 20.57], [-10.59, 5.55, 19.62], [1.42, 2.72, 18.88], [-6.15, 6.17, 31.11], [-5.7, 3.97, 30.39], [-4.81, 5.23, 29.45], [-7.03, 4.92, 28.54], [-6.59, 2.72, 27.63], [-8.37, 5.86, 26.68], [-7.92, 3.66, 25.94], [-5.7, 3.97, 24.09], [-6.14, 6.17, 23.35], [-7.03, 4.92, 22.39], [-7.48, 7.12, 21.5], [-7.02, 4.91, 20.57], [-7.92, 3.66, 19.62], [-8.37, 5.86, 18.94], [-3.48, 4.29, 31.11], [-3.03, 2.09, 30.39], [-2.14, 3.34, 29.45], [-4.37, 3.03, 28.54], [-0.37, 5.86, 27.63], [-5.7, 3.97, 26.68], [-1.7, 6.8, 25.94], [-3.03, 2.09, 24.09], [-3.48, 4.29, 23.35], [-4.37, 3.03, 22.39], [-4.81, 5.23, 21.49], [-4.37, 3.03, 20.56], [-1.7, 6.8, 19.63], [-5.69, 3.97, 18.88], [-0.81, 2.4, 31.11], [-0.37, 0.2, 30.39], [0.52, 1.46, 29.45], [-1.7, 1.14, 28.54], [2.3, 3.97, 27.63], [-3.03, 2.09, 26.68], [0.97, 4.92, 25.94], [-0.36, 0.2, 24.09], [-0.81, 2.4, 23.35], [-1.7, 1.14, 22.4], [-2.14, 3.34, 21.49], [-1.71, 1.15, 20.57], [0.97, 4.91, 19.63], [-3.04, 2.09, 18.88], [-10.59, 5.54, 31.11], [-6.59, 8.37, 30.39], [-9.26, 4.6, 29.45], [-7.92, 9.32, 28.54], [-7.48, 7.12, 27.63], [-0.37, 0.2, 26.68], [-8.81, 8.06, 25.94], [-6.59, 8.38, 24.09], [-10.59, 5.55, 23.35], [-7.92, 9.32, 22.4], [0.53, 1.46, 21.5], [-7.92, 9.31, 20.57], [-8.81, 8.06, 19.62], [-0.36, 0.2, 18.94], [-7.92, 3.66, 31.11], [-3.92, 6.49, 30.39], [-6.59, 2.71, 29.45], [-5.26, 7.43, 28.54], [-4.81, 5.23, 27.63], [-6.59, 8.37, 26.68], [-6.14, 6.17, 25.94], [-3.92, 6.49, 24.09], [-7.92, 3.66, 23.35], [-5.25, 7.43, 22.39], [-9.26, 4.6, 21.5], [-5.26, 7.43, 20.56], [-6.15, 6.18, 19.62], [-6.59, 8.38, 18.88]], "relaxed_positions_A": [[-7.11, 5.03, 7.29], [-5.34, 7.55, 11.64], [-7.55, 5.5, 15.52], [-8.89, 10.06, 7.29], [1.78, 2.52, 11.64], [-0.68, 0.53, 15.5], [-1.78, 5.03, 7.29], [-3.56, 2.52, 11.64], [-2.4, 5.49, 15.54], [-1.71, 6.8, 31.19], [-1.27, 4.6, 30.47], [-0.38, 5.85, 29.53], [-2.6, 5.54, 28.62], [-2.16, 3.34, 27.72], [-3.93, 6.48, 26.76], [-3.49, 4.28, 26.02], [-1.26, 4.6, 24.18], [-1.71, 6.8, 23.41], [-2.6, 5.54, 22.46], [-6.6, 2.71, 21.55], [-2.6, 5.54, 20.6], [-3.49, 4.29, 19.69], [-3.95, 6.5, 18.96], [0.96, 4.91, 31.19], [1.4, 2.71, 30.47], [2.29, 3.97, 29.53], [0.07, 3.65, 28.62], [0.51, 1.45, 27.72], [-1.27, 4.6, 26.76], [-0.82, 2.4, 26.02], [1.4, 2.71, 24.18], [0.96, 4.91, 23.42], [0.07, 3.66, 22.47], [-0.38, 5.86, 21.55], [0.07, 3.65, 20.61], [-0.81, 2.39, 19.71], [-1.25, 4.58, 18.97], [-8.82, 8.06, 31.19], [-8.38, 5.85, 30.47], [-7.49, 7.11, 29.53], [-9.71, 6.8, 28.62], [-9.27, 4.6, 27.72], [1.4, 2.71, 26.76], [-10.6, 5.54, 26.02], [-8.38, 5.86, 24.18], [-8.82, 8.06, 23.42], [-9.71, 6.8, 22.47], [2.29, 3.97, 21.56], [-9.72, 6.8, 20.61], [-10.6, 5.54, 19.72], [1.41, 2.71, 18.94], [-6.16, 6.17, 31.19], [-5.71, 3.97, 30.47], [-4.82, 5.23, 29.53], [-7.05, 4.91, 28.62], [-6.6, 2.71, 27.72], [-8.38, 5.86, 26.76], [-7.93, 3.66, 26.02], [-5.71, 3.97, 24.18], [-6.15, 6.17, 23.42], [-7.04, 4.91, 22.47], [-7.49, 7.11, 21.56], [-7.05, 4.91, 20.61], [-7.94, 3.66, 19.71], [-8.39, 5.86, 18.99], [-3.49, 4.28, 31.19], [-3.04, 2.08, 30.47], [-2.15, 3.34, 29.53], [-4.38, 3.03, 28.62], [-0.38, 5.86, 27.72], [-5.71, 3.97, 26.76], [-1.71, 6.8, 26.02], [-3.04, 2.08, 24.18], [-3.49, 4.28, 23.41], [-4.38, 3.03, 22.46], [-4.82, 5.23, 21.55], [-4.38, 3.02, 20.58], [-1.71, 6.8, 19.68], [-5.72, 3.98, 18.94], [-0.82, 2.4, 31.19], [-0.38, 0.19, 30.47], [0.51, 1.45, 29.53], [-1.71, 1.14, 28.62], [2.29, 3.97, 27.72], [-3.04, 2.08, 26.76], [0.96, 4.91, 26.02], [-0.38, 0.2, 24.18], [-0.82, 2.4, 23.42], [-1.71, 1.14, 22.47], [-2.16, 3.34, 21.55], [-1.71, 1.14, 20.62], [0.96, 4.91, 19.72], [-3.02, 2.07, 18.93], [-10.6, 5.54, 31.19], [-6.6, 8.37, 30.47], [-9.27, 4.6, 29.53], [-7.93, 9.31, 28.62], [-7.49, 7.11, 27.72], [-0.38, 0.2, 26.76], [-8.82, 8.06, 26.02], [-6.6, 8.37, 24.18], [-10.6, 5.54, 23.42], [-7.93, 9.31, 22.47], [0.51, 1.46, 21.56], [-7.93, 9.31, 20.62], [-8.82, 8.06, 19.73], [-0.37, 0.19, 18.99], [-7.94, 3.65, 31.19], [-3.93, 6.48, 30.47], [-6.6, 2.71, 29.53], [-5.27, 7.43, 28.62], [-4.82, 5.23, 27.72], [-6.6, 8.37, 26.76], [-6.16, 6.17, 26.02], [-3.93, 6.48, 24.18], [-7.93, 3.65, 23.42], [-5.27, 7.43, 22.46], [-9.27, 4.6, 21.56], [-5.27, 7.43, 20.6], [-6.16, 6.17, 19.71], [-6.61, 8.38, 18.93]], "largest_force_eV_per_A": 0.061}, "run_times": ["structure search with the learned potential PET-MAD and D3 (121 atoms): 143 s on 16 vCPUs (Intel Xeon).", "r²SCAN+rVV10 relaxation of a slab in our DFT code, 2 runs (9 to 121 atoms): 41 to 1,049 s each on 16 vCPUs (AMD EPYC, Intel Xeon).", "r²SCAN+rVV10 single point of a slab in our DFT code, 2 runs (9 to 121 atoms): 62 to 1,810 s each on 16 vCPUs (Intel Xeon).", "r²SCAN+rVV10 relaxation of a slab in our DFT code (112 atoms): 262 s on 16 vCPUs (Intel Xeon).", "r²SCAN+rVV10 single point of a slab in our DFT code (112 atoms): 272 s on 16 vCPUs (Intel Xeon)."]}